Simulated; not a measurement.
{"formula": "Na4Sn4(C2O4)3F6", "space_group": "P-1", "property": "band gap under pressure", "method": {"name": "r²SCAN, from cells of slightly less and more volume with the shape and atoms relaxed, at 0 K", "program": "dft", "known_error": "In our tests of r²SCAN on nine mostly stiff crystals without moments, the gap's dE/d ln V was on average 1.0 eV from the measured one and its dE/dP 7 meV per GPa, though a soft crystal's error per GPa can be many times that."}, "notes": ["The slopes leave out spin–orbit coupling, which can change them.", "The remaining notes are on the crystal's structure and ground state.", "The gap in r²SCAN is typically 20 to 30% too narrow, by our tests."], "values": {"gap_slope_with_pressure_meV_per_GPa": -264, "gap_slope_with_log_volume_eV": 4.77, "least_direct_gap_slope_with_log_volume_eV": 5.28, "hydrostatic_bulk_modulus_GPa": 18.1}, "structure": {"cell": {"a": 5.979, "b": 8.754, "c": 9.195, "alpha": 68.66, "beta": 81.16, "gamma": 83.06}, "sites": [["Na", "2i", 0.1471, 0.2584, 0.129], ["Na", "2i", 0.2815, 0.9498, 0.9295], ["Sn", "2i", 0.1512, 0.4276, 0.6889], ["Sn", "2i", 0.1723, 0.8586, 0.3695], ["C", "2i", 0.4041, 0.5023, 0.2209], ["C", "2i", 0.4038, 0.6038, 0.8393], ["C", "2i", 0.4164, 0.0774, 0.483], ["O", "2i", 0.2057, 0.4792, 0.2104], ["O", "2i", 0.2019, 0.578, 0.8286], ["O", "2i", 0.2483, 0.0791, 0.4133], ["O", "2i", 0.4575, 0.1897, 0.5252], ["O", "2i", 0.4639, 0.6026, 0.274], ["O", "2i", 0.4548, 0.7025, 0.8941], ["F", "2i", 0.0663, 0.9588, 0.7512], ["F", "2i", 0.1108, 0.2253, 0.8946], ["F", "2i", 0.3644, 0.9645, 0.1568]], "relaxed_in": "r²SCAN", "starting_structure": "a measured one from the Crystallography Open Database"}, "ground_state": {"method": "r²SCAN", "program": "dft", "energy_above_hull_meV_per_atom": 114, "band_gap_eV": 2.55, "band_gap_with_spin_orbit_eV": 2.55, "magnetic_order": "none"}, "notes_on_the_results": {"notes": ["With 2% less and more volume (steps of 0.02 in ln V), and the shape and atoms relaxed, the pressure changes by +0.40 and −0.32 GPa, which is a bulk modulus of 18.1 GPa. Each 1% of volume changes a by 0.24%, b by 0.28% and c by 0.21%, and the angles too.", "The r²SCAN gap changes by −100 meV when squeezed and by +91 meV when stretched, so dE/d ln V is 4.77 eV and dE/dP is −263.6 meV per GPa.", "The least direct gap changes by −105 meV when squeezed and by +106 meV when stretched, so its dE/d ln V is 5.28 eV and its dE/dP is −291.8 meV per GPa."]}, "run_times": {"this_property": ["r²SCAN relaxation in a fixed cell, 11 runs (32 atoms, 96 k-points): from 39 s (4 steps) to 1.8 min (8 steps) on 16 vCPUs, summing to 11 min.", "r²SCAN single point with band energies, 3 runs (32 atoms, 24 k-points): from 16 s to 23 s (both of those: bands at 79 k-points) on 16 vCPUs (AMD EPYC), summing to 59 s.", "Together these used 3.2 vCPU-hours."]}}